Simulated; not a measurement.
{"formula": "Hf3N4", "space_group": "Fd-3m", "property": "effective masses", "method": {"name": "r²SCAN without spin–orbit coupling or phonons, as the bare bands' conductivity masses, averaged over each edge's carriers at 300 K", "program": "The DFT code and BoltzTraP2 26.3.1", "known_error": "In our tests against HSE06 with spin–orbit coupling, r²SCAN's mean masses were 8% off for the electrons of 12 semiconductors and 13% off for the holes of nine, which were mostly too light."}, "notes": ["The distance to the next band is the least at one k-point, among the states within 0.1 eV of the edge.", "The remaining notes are on the crystal's structure and ground state.", "The gap in r²SCAN is typically 20 to 30% too narrow, by our tests."], "caution": "The crystal's structure or ground state is in some doubt; see the notes after the results.", "values": {"electron_mass_mₑ": 0.33, "electron_density_of_states_mass_mₑ": 0.58, "effective_density_of_conduction_states_at_300_K_per_cm3": 1.1e+19, "conduction_bottom_at": "Γ", "distance_to_the_next_conduction_band_eV": 0.0, "hole_mass_mₑ": 0.72, "hole_density_of_states_mass_mₑ": 2.9, "effective_density_of_valence_states_at_300_K_per_cm3": 1.3e+20, "valence_top_at": "X", "distance_to_the_next_valence_band_eV": 0.0}, "structure": {"origin_choice": 2, "cell": {"a": 9.042}, "sites": [["Hf", "8a", 0.125, 0.125, 0.125], ["Hf", "16d", 0.5, 0.5, 0.5], ["N", "32e", 0.2577, 0.2577, 0.2577]], "relaxed_in": "r²SCAN", "starting_structure": "a calculated one from the Alexandria database"}, "ground_state": {"method": "r²SCAN", "program": "dft", "energy_above_hull_meV_per_atom": 17, "magnetic_order": "none"}, "notes_on_the_results": {"notes": ["Two bands meet at the conduction bottom.", "Two bands meet at the valence top.", "The remaining notes are on the crystal's structure and ground state.", "The crystal lies 17 meV per atom above another structure of this formula, one from OQMD in space group C2/m."]}, "run_times": {"this_property": ["r²SCAN single point with band energies (14 atoms, 4×4×4 k-mesh, bands at 20 k-points): 7 s on 4 vCPUs (AMD EPYC).", "r²SCAN single point with band energies, 5 runs (14 atoms, 4×4×4 k-mesh): from 6 s (bands at 205 k-points) to 14 s (bands at 320 k-points) on 16 vCPUs (AMD EPYC), summing to 49 s.", "BoltzTraP2, band interpolation and Boltzmann transport (14 atoms, 5 bands, 468 irreducible k-points): 14 s on 4 vCPUs (Intel Xeon).", "Together these used 14 vCPU-minutes."]}}